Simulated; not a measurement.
{"formula": "CdSb2O6", "space_group": "P-31m", "property": "relaxed structure and formation energy", "method": {"name": "r²SCAN", "program": "our DFT code", "known_error": "On oxides and halides in our tests, it missed measured formation enthalpies by 0.07 eV per atom and volumes by 1% on average. Its competing phases and elements may have used any of our builds. Put on one zero, their energies agreed within 0.13 meV per atom in nine of ten, but about one magnetic run in fifty ended in another state."}, "notes": ["A learned potential took the relaxation's first steps, and DFT finished it. No distortion of lower symmetry was looked for, except any that an order of spins or orbitals brings, so the crystal may be unstable against one.", "The values with spin–orbit coupling rest on a further run, with no atom moved. All the others leave it out. In our tests on six compounds, our DFT code and VASP differed by 0.01 eV per atom on average in the coupling's effect on the formation energy.", "The hull is built from a list of measured and predicted phases of these elements, in the same method. Most of those were relaxed by a learned potential and then loosely by DFT, which in a few left the potential's cell as it was.", "The formation energy is relative to hcp Cd, rhombohedral Sb and O₂ molecules.", "The gap of an oxide of Zn, Cd, In or tetravalent Sn in r²SCAN is often half the real one."], "structure": {"cell": {"a": 5.26, "c": 4.827}, "sites": [["Cd", "1a", 0, 0, 0], ["Sb", "2d", "1/3", "2/3", 0.5], ["O", "6k", 0.3657, 0, 0.2764]], "relaxed_in": "r²SCAN", "before_relaxation": {"source": "a calculated one from the Materials Project", "space_group": "P-31m", "cell": {"a": 5.263, "c": 4.822}, "sites": [["Cd", "1a", 0, 0, 0], ["Sb", "2d", "1/3", "2/3", 0.5], ["O", "6k", 0.3659, 0, 0.2762]]}}, "values": {"formation_energy_eV_per_atom": -1.543, "energy_above_hull_meV_per_atom": 0, "cohesive_energy_eV_per_atom": 4.12, "band_gap_eV": 2.42, "gap_is_direct": false, "least_direct_gap_eV": 2.76, "density_g_per_cm3": 6.49, "volume_Å3_per_atom": 12.85, "magnetic_order": "none", "formation_energy_with_spin_orbit_eV_per_atom": -1.533, "band_gap_with_spin_orbit_eV": 2.43, "least_direct_gap_with_spin_orbit_eV": 2.77, "dimensions_of_bonding": 3, "is_polar": false, "nearest_neighbours_Å": {"Sb–O": 1.99, "Cd–O": 2.34}, "neighbours": {"Cd": "6 O at 2.34 Å [CdO₆ octahedron]", "Sb": "6 O at 1.99 Å [SbO₆ octahedron, angles 81 to 93°]", "O": "2 Sb at 1.99 Å (99° apart) and 1 Cd at 2.34 Å"}, "shortest_distances_of_other_pairs_Å": {"Sb–Sb": 3.04, "Cd–Sb": 3.88}, "lowest_mixture_of_other_formulas": [{"formula": "Cd2Sb2O7", "space_group": "Fd-3m", "share_of_atoms": 0.611, "formation_energy_eV_per_atom": -1.547, "structure_is_from": "the Materials Project"}, {"formula": "Sb2O5", "space_group": "C2/c", "share_of_atoms": 0.389, "formation_energy_eV_per_atom": -1.415}], "energy_above_that_mixture_meV_per_atom": -47}, "measured": ["The measured optical gap is 3.48 eV, at an unstated temperature, from a diffuse-reflectance Tauc plot, on a powder, taken here to be of the form with space group P-31m (Claes et al., Chemistry of Materials, 2026).", "Measured: band gap 3.48 eV (powder, diffuse reflectance)."], "notes_on_the_results": {"notes": ["Through its 6 O, Cd shares corners with 12 Sb. Through its 6 O, Sb shares edges with 3 Sb, and corners with 6 Cd.", "Another structure of this formula, one built by analogy with a form of MnSb₂O₆, in space group P321, lies 1 meV per atom below the crystal, which counts as a tie, and its volume is about 3% smaller.", "The relaxed crystal is itself among the listed phases, one from the Materials Project, and the Materials Project or the COD lists a sample in its space group.", "No moments survive from a start with parallel spins.", "The band gap is indirect, from a point near k = (0.34, 0.33, 0.33) to Γ. The least direct gap lies at Γ. Here k is in the reciprocal axes of the conventional cell."]}, "run_times": {"relaxation_and_ground_state": ["Our DFT code, r²SCAN single point, 3 runs (9 atoms): from 5 s (4×4×4 k-mesh) to 8 s (392 k-points) on 4 vCPUs (Intel Xeon), summing to 20 s.", "Our DFT code, r²SCAN relaxation (9 atoms, 96 k-points, 5 steps): 5 s on 4 vCPUs (AMD EPYC).", "Our DFT code, r²SCAN single point with band energies, 2 runs (9 atoms, 96 k-points): 6 s (bands at 15 k-points) and 7 s (bands at 82 k-points) on 4 vCPUs (Intel Xeon).", "Our DFT code, r²SCAN+SOC single point with band energies (9 atoms, 4×4×4 k-mesh, bands at 10 k-points): 18 s on 4 vCPUs (Intel Xeon Platinum 8259CL).", "Together these used 3.7 vCPU-minutes."]}}